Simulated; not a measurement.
{"formula": "Ni8RhSe8", "space_group": "Fm-3m", "property": "band gap", "method": {"name": "HSE06, without phonons or spin–orbit coupling", "program": "dft", "known_error": "In our tests HSE06 left no gap in two magnets that are measured to have one of about 1 eV or more."}, "notes": ["The calculation keeps the crystal's symmetry, so it could miss a gap that needs orbitals or charges to order, or atoms to pair.", "Spin–orbit coupling, which is left out, can open a gap in a partly filled 4d or 5d shell.", "An atomic sphere holds only a third to three quarters of a 4d or 5d ion's spin."], "caution": "Some of these results are doubtful; see the notes after them.", "values": {"band_gap_eV": 0.0, "sizes_of_the_largest_moments_within_atomic_spheres_μB": {"Ni": 0.81, "Rh": 0.27}}, "structure": {"cell": {"a": 10.498}, "sites": [["Ni", "32f", 0.3762, 0.3762, 0.3762], ["Rh", "4a", 0, 0, 0], ["Se", "8c", 0.25, 0.25, 0.25], ["Se", "24e", 0.2408, 0, 0]], "relaxed_in": "r²SCAN", "starting_structure": "a guess, made by putting other elements into another crystal's structure, and relaxing or resizing it with learned potentials"}, "ground_state": {"method": "r²SCAN", "program": "dft", "energy_above_hull_meV_per_atom": 8, "band_gap_eV": 0.0, "magnetic_order": "ferromagnetic", "kind_of_order_is_decided_in_this_method": false}, "notes_on_the_results": {"notes": ["It isn't counted as a half-metal in HSE06: the minority spin has a gap of 0.84 eV, but the Fermi level lies at or beyond its lower edge.", "HSE06's run for the gap ends with other moments than the ground state's: the net moment per formula unit goes from 2.45 to 7.04 μB.", "The remaining notes are on the crystal's structure and ground state.", "The magnetic order is undecided, since the lowest states are too close to rank with confidence. DFT often gives a metal weak moments that the real one lacks, so this one's may not be real."]}, "run_times": {"this_property": ["HSE06 single point with band energies, 2 runs (17 atoms, 4×4×4 k-mesh, bands at 3 k-points, spin-polarised): 9.2 to 11 min each on 32 vCPUs (Intel Xeon).", "PBEsol+U single point, 7 runs (17 atoms, 2×2×2 k-mesh, spin-polarised): 8 to 47 s each on 4 vCPUs (AMD EPYC), summing to 2.9 min.", "PBEsol+U search for the lowest filling of the orbitals (17 atoms, 2×2×2 k-mesh, spin-polarised, light settings): 2.0 min on 4 vCPUs (AMD EPYC).", "Together these used 11 vCPU-hours."]}}